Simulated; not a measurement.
{"formula": "Ta4Nb4Au", "space_group": "I4/mmm", "property": "Mössbauer parameters", "of": {"nucleus": "197Au"}, "method": {"name": "r²SCAN", "program": "dft", "known_error": "Those of linear gold(I) were 11 to 38% too small, and those of square-planar gold(III) up to 1.9 mm/s off, most of all where the measured one is near zero."}, "notes": ["Spin–orbit coupling is left out, which can move the gradients at and beside Ta and Au. In our tests it moved some heavy elements' by next to nothing, and Bi's in Bi₂Se₃ by over half.", "The line was fitted to shifts from −1.47 to +2.45 mm/s, so one outside that range may be further off."], "values": {"sites": {"Au": {"isomer_shift_mm_per_s": null, "quadrupole_splitting_mm_per_s": 0.9, "Vzz_1e21_V_per_m2": 8.52, "asymmetry": 0, "Vzz_axis": "along c"}}}, "structure": {"cell": {"a": 9.701, "c": 3.421}, "sites": [["Ta", "8h", 0.3319, 0.3319, 0], ["Nb", "8i", 0.3315, 0, 0], ["Au", "2a", 0, 0, 0]], "relaxed_in": "r²SCAN", "starting_structure": "a guess, made by putting other elements into another crystal's structure, and relaxing or resizing it with learned potentials"}, "ground_state": {"method": "r²SCAN", "program": "dft", "energy_above_hull_meV_per_atom": 3, "magnetic_order": "none"}, "notes_on_the_results": {"notes": ["The parameters are for atoms at rest. Velocities are for the γ ray of 77.3 keV. The splitting has the sign of eQVzz, for the ground level's tabulated quadrupole moment Q of +547 mb (Stone, IAEA, INDC(NDS)-0833, 2021).", "At Au the isomer shift comes out as +4.98 mm/s.", "By Löwdin's projections in the DFT code, Au's d orbitals hold 9.41 electrons, and dxy + dx²−y² − (dxz + dyz)/2 − dz² is −0.04, with z along the axis of Vzz. These counts move charge from anions to cations, so they compare only between sites with like neighbours, and to about 0.03 electron. A positive imbalance makes Vzz more positive, but uneven p orbitals, which aren't counted, often outweigh it.", "The isomer shift is against a source in Pt, from the density at the nucleus by a straight line that is fitted to the measured shifts of 12 sites. It misses those by nearly a fifth of their range, so the shift isn't given as a value."]}, "run_times": {"this_property": ["r²SCAN single point with electric field gradients (9 atoms, 2,592 k-points): 90 s on 4 vCPUs (Intel Xeon).", "r²SCAN single point with electric field gradients on a coarser k-mesh as a check (9 atoms, 1,280 k-points): 43 s on 4 vCPUs (Intel Xeon).", "r²SCAN single point (9 atoms, 648 k-points): 25 s on 4 vCPUs (AMD EPYC).", "Together these used 11 vCPU-minutes."]}}